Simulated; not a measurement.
{"formula": "CaTaO2N", "space_group": "Pmc2_1", "property": "lattice thermal conductivity", "of": {"temperature_K": 600}, "method": {"name": "the phonons' Boltzmann equation with three-phonon, four-phonon and isotope scattering, and wave-like tunnelling between branches, on forces from r²SCAN", "program": "The DFT code, phono3py 4.13 and FourPhonon 1.3, with our own scripts for the force constants", "known_error": "In our test of r²SCAN near 300 K on 7 crystals with such strongly damped phonons, it was typically a factor of 1.4 from the measured value, and mostly too low."}, "notes": ["The crystal is taken as perfectly ordered, and any mixing of its elements on one kind of site, as in a solid solution, would usually lower the conductivity, and greatly if their masses differ widely.", "The conductivity is a mean over directions, for the perfect lattice as it is at 0 K, whether or not that survives to this temperature.", "The force constants were fitted to the forces in 70 randomly displaced supercells, with Born charges found by perturbation theory with r²SCAN.", "The strongest bonds set the cubic forces' share, which says little of a loosely held atom.", "The carriers' medians are weighted by the heat that each mode carries, and that of the free path needn't be the product of the other two. These medians follow whichever modes still carry the heat, so more scattering can raise them.", "Branches are counted from the lowest at each wavevector.", "The phonons' mesh has 315 wavevectors, and a listed mode's share of the heat is that of all its equivalent wavevectors together. The modes nearest Γ also stand for the longer waves that the mesh misses, so their shares, and those of the lowest frequencies, depend on the mesh.", "Tunnelling between branches is in the conductivity, and is left out of the shares of the heat and of the medians.", "An element's sites are numbered in the order in which the structure lists them.", "Wavevectors q are in the reciprocal axes of the conventional cell.", "The values leave out spin–orbit coupling.", "The remaining notes are on the crystal's structure and ground state.", "The gap in r²SCAN is typically 20 to 30% too narrow, by our tests."], "caution": "Some of these results are doubtful; see the notes after them.", "values": {"conductivity_W_per_m_K": 2.5, "conductivity_by_axis_W_per_m_K": {"a": 2.5, "b": 2.1, "c": 2.9}, "isotopically_pure_conductivity_W_per_m_K": 2.5, "conductivity_in_100_nm_grains_W_per_m_K": 2.3, "conductivity_by_axis_within_one_100_nm_grain_W_per_m_K": {"a": 2.2, "b": 1.9, "c": 2.7}, "frequency_below_which_heat_is_carried_in_100_nm_grains_cm-1": {"50%": 82, "90%": 653}, "percent_of_heat_by_the_lowest_three_branches_in_100_nm_grains": 53, "lattice_thermal_diffusivity_mm2_per_s": 0.8, "isochoric_heat_capacity_MJ_per_m3_K": 3.14, "heat_carriers": {"median_free_path_nm": 6.0, "median_speed_km_per_s": 3.1, "median_lifetime_ps": 2.3, "percent_of_heat_capacity_that_carries_half_the_heat": 0.93}, "frequency_below_which_heat_is_carried_cm-1": {"50%": 71, "90%": 620}, "percent_of_heat_by_frequency_cm-1": {"0 to 100": 62, "100 to 200": 10, "200 to 300": 6, "300 to 400": 5, "400 to 500": 3, "500 to 600": 3, "600 to 700": 3, "700 to 800": 1, "800 to 900": 4, "over 900": 3}, "percent_of_heat_by_branch": {"1": 18, "2": 26, "3": 16, "4": 3, "5": 1, "6": 1, "7 to 60": 35}, "modes_that_carry_the_most_heat": [{"branch": 2, "at": "q = (0, 1/9, 0)", "equivalent_wavevectors": 2, "frequency_cm-1": 25, "speed_km_per_s": 3.5, "lifetime_ps": 35, "percent_of_heat": 4.3}, {"branch": 3, "at": "q = (1/5, 0, 0)", "equivalent_wavevectors": 2, "frequency_cm-1": 59, "speed_km_per_s": 6.7, "lifetime_ps": 5.4, "percent_of_heat": 3.4}, {"branch": 2, "at": "q = (1/5, 0, 0)", "equivalent_wavevectors": 2, "frequency_cm-1": 32, "speed_km_per_s": 3.5, "lifetime_ps": 18, "percent_of_heat": 3.1}, {"branch": 2, "at": "q = (0, 0, 1/7)", "equivalent_wavevectors": 2, "frequency_cm-1": 34, "speed_km_per_s": 3.8, "lifetime_ps": 14, "percent_of_heat": 2.9}, {"branch": 1, "at": "q = (1/5, 0, 0)", "equivalent_wavevectors": 2, "frequency_cm-1": 32, "speed_km_per_s": 3.5, "lifetime_ps": 16, "percent_of_heat": 2.7}, {"branch": 3, "at": "q = (0, 0, 1/7)", "equivalent_wavevectors": 2, "frequency_cm-1": 57, "speed_km_per_s": 6.1, "lifetime_ps": 5.1, "percent_of_heat": 2.6}, {"branch": 1, "at": "q = (1/5, 1/9, 1/7)", "equivalent_wavevectors": 8, "frequency_cm-1": 49, "speed_km_per_s": 3.1, "lifetime_ps": 6.3, "percent_of_heat": 2.4}, {"branch": 1, "at": "q = (0, 1/9, 1/7)", "equivalent_wavevectors": 4, "frequency_cm-1": 39, "speed_km_per_s": 3.2, "lifetime_ps": 10, "percent_of_heat": 2.3}], "heat_capacity_weighted_anharmonic_linewidth_percent_of_frequency": 5.8, "cubic_forces_at_classical_thermal_displacements_percent_of_harmonic": 19, "four_phonon_percent_of_heat_carrying_phonons_scattering": 13, "tunnelling_percent_of_conductivity": 37}, "structure": {"cell": {"a": 7.788, "b": 5.559, "c": 5.667}, "sites": [["Ca", "2a", 0, 0.2352, 0], ["Ca", "2b", 0.5, 0.2565, 0.0825], ["Ta", "4c", 0.2543, 0.2645, 0.5469], ["O", "2a", 0, 0.329, 0.5475], ["O", "2b", 0.5, 0.1531, 0.5026], ["O", "4c", 0.2034, 0.0378, 0.2348], ["N", "4c", 0.2953, 0.4643, 0.8154]], "relaxed_in": "r²SCAN", "starting_structure": "a calculated one from the Materials Project"}, "ground_state": {"method": "r²SCAN", "program": "dft", "energy_above_hull_meV_per_atom": 1, "magnetic_order": "none"}, "notes_on_the_results": {"notes": ["The conductivity would be 11% higher without four-phonon scattering, and unchanged in the relaxation-time approximation.", "Our own correction for the longest sound waves, which phono3py's mesh samples poorly, gives 10% of the conductivity.", "The grains' walls are taken to scatter every phonon. The conductivity in grains includes 0.93 W/(m K) of tunnelling, which was calculated again with the walls' scattering added to the modes' widths. The values by axis within one grain include tunnelling.", "Tunnelling isn't calculated again for the mean values without four-phonon scattering and with one isotope of each element, but is held at 0.93 W/(m K).", "By the fitted force constants, the lowest optical mode at Γ is 85 cm⁻¹, moving the atoms mostly along c, with 96% of its kinetic energy on Ta; and the lowest mode of the waves that double the cell, at q = (1/2, 0, 0), is 67 cm⁻¹, moving the atoms mostly along c, with 82% of its kinetic energy on Ta and 13% on Ca (13% on Ca1). A mode can be low because its atoms are heavy, so these shares needn't show which atom is held most loosely.", "At 600 K its phonons are strongly damped. Heat then also shifts their frequencies, which is left out, and can change the value by a third or more.", "A separate calculation of its harmonic spectrum, by frozen waves, found no imaginary mode at its own wavevectors.", "The remaining notes are on the crystal's structure and ground state.", "Learned potentials relaxed some other structures of this formula and put them higher, and DFT didn't calculate them, so one may still be lower."]}, "run_times": {"this_property": ["Drawing of randomly displaced supercells: 2 s on 4 vCPUs (AMD EPYC).", "r²SCAN single point, 68 runs: from 7 s (80 atoms, 4 k-points) to 23 s (100 atoms, 6 k-points) on 16 vCPUs (AMD EPYC), summing to 16 min.", "r²SCAN single point, 6 runs (60 atoms, 6 k-points): 20 to 25 s each on 4 vCPUs (AMD EPYC), summing to 2.3 min.", "r²SCAN DFPT permittivity and Born charges with their ground state (20 atoms, 72 k-points, further k-points of its own for the field's response): 60 s on 16 vCPUs (AMD EPYC).", "phono3py and FourPhonon, phonon Boltzmann transport with three-phonon scattering and randomly sampled four-phonon processes, after a fit of force constants to given forces (20 atoms, 315 three-phonon q-points): 6.0 min on 16 vCPUs (AMD EPYC).", "Together these used 6.2 vCPU-hours."]}}